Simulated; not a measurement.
{"material": "amorphous SiO₂/largely crystalline HfO₂ with an oxide layer of 75% Ba and 25% Yb", "family": "dipole layers between amorphous silica and largely crystalline hafnia", "design": {"dopant": "Yb", "codopant": "Ba", "share": 75}, "added_cations_1e14_per_cm2": {"Ba": 5.44, "Yb": 1.81}, "method": "Learned potentials made this structure. NEP89 quenched the two films, and PET-MAD relaxed them, and then, with every mass set to 25 u, melted the middle of the stack at 5000 K, held it at 3200 K for 4.5 ps, cooled it to 1400 K in 9 ps and then to 100 K, and relaxed it. r²SCAN in VASP at 420 eV (PAW, Γ point, dipole correction) then relaxed it for up to 12 steps, towards 0.12 eV/Å. Atoms tagged 0 stayed where the potentials put them, and those tagged 2 moved as one body. A threshold shift is the vacuum step of a blank, which is the same stack with a layer of HfO₂, less this stack's. The learned potential is poor for open 4f shells, so it melted Lu in place of Yb, and only the DFT relaxation tells the two apart. There Yb is trivalent, with its 4f electrons held in the core, so their levels are left out of the gap. Our DFT code has no PAW file of Eu, Gd or Yb with 4f in the core, so VASP calculated these cells. The undoped ones are our DFT code's.", "check_against_measurements": "This method missed its check: for six elements, differences between mean shifts were 0.32 V off, where 0.25 was allowed and predicting no change gives 0.44. That supports a large change's direction, and not its size. The other quantities are unchecked. No measured shift was compared for Ba. No measured shift was compared for Yb.", "limits": "There is no silicon channel, gate metal or fixed charge, and the layer was put at the interface by hand. The potentials have no explicit long-range electrostatics. PET-MAD's energies favour large dipoles more than r²SCAN's do, so it probably exaggerates differences between layers. The slab's free faces can set its gap. The melt's height is fixed by an assumed volume for each oxide, which the added thickness mostly repeats.", "note": "This is one small glass. Its step scatters from glass to glass by 0.6 to 1.2 V, depending on the layer, so only the mean of many is a prediction. A state's shares are of its weight inside VASP's PAW spheres, and another division would give other shares.", "zero_of_the_shifts": "The blank only adds HfO₂ to HfO₂, which should shift nothing, yet its vacuum step lies 0.26 ± 0.05 V from that of the stack with no layer, for an unknown cause. So the zero of these shifts is unsure by about that much, and those from the blank were mostly more negative than the measured ones.", "threshold_shift_of_all_cells_V": {"mean": -1.179, "standard_error": 0.086, "cells": 127, "mean_from_the_stack_with_no_layer": -0.911}, "r2SCAN": {"vacuum_step_hafnia_less_silica_eV": -0.425, "slab_gap_eV": 3.913, "highest_filled_state_shares": {"Si": 0.0, "O": 0.93, "Hf": 0.07, "Ba": 0.01, "Yb": 0.0}, "lowest_empty_state_shares": {"Si": 0.1, "O": 0.41, "Hf": 0.05, "Ba": 0.15, "Yb": 0.29}, "threshold_shift_V": -1.102, "largest_force_left_eV_per_angstrom": 0.295, "dopants": {"Ba": {"effective_coordination_number": 5.29, "oxygen_bond_angstrom": 2.739, "share_of_its_oxygens_on_Si": 0.56, "share_of_its_oxygens_on_Hf": 0.5}, "Yb": {"effective_coordination_number": 4.5, "oxygen_bond_angstrom": 2.163, "share_of_its_oxygens_on_Si": 0.5, "share_of_its_oxygens_on_Hf": 0.38}}, "Si_O_Si_bridges": 41, "oxygens_on_one_Si": 14, "O_O_bonds": 0}, "structure_from_the_learned_potentials": {"cell_angstrom": [10.5, 10.5, 30.0], "elements": "Si Si O O Si O Si O Si Si O O O O O O Si O O Si O O Si O O O O O Si O O O O Si O O Si Si O O Si O Si Si O O Si Si O O O O O O Si O O O O O O O Si O O Si O Si Si O O Si O O O Hf Hf O Hf Hf O Hf Hf O O O O O O Hf O O O O O O O O O Hf Hf O O O Hf Hf O O O Hf O O O O Hf O Hf O O Hf Hf O Hf Hf Hf Hf O O O O O Hf O Hf O O O O O Hf O O O Hf O O O Ba Ba Yb Ba O O Yb Ba Ba O O O O Ba", "tags": "10101111000111100010000110110000000110011110001110101001110001100001000111221222111212212211122122212112111212222121112212112121112222112121112211111111111111111", "positions_angstrom": [[10.013, 5.015, 11.139], [3.743, 7.962, 6.411], [10.219, 8.323, 16.357], [6.683, 7.696, 8.306], [9.922, 7.233, 17.542], [1.342, 7.997, 9.676], [6.023, 8.422, 11.438], [2.689, 5.634, 9.488], [7.82, 4.75, 7.464], [2.595, 2.684, 7.741], [5.491, 1.182, 6.578], [8.693, 2.176, 12.402], [1.145, 6.783, 14.707], [2.996, 2.781, 13.878], [6.186, 9.567, 10.3], [7.615, 5.301, 8.983], [2.109, 6.927, 8.721], [10.08, 1.79, 8.577], [6.306, 6.891, 10.746], [6.416, 6.373, 9.191], [4.412, 10.348, 8.54], [3.906, 3.559, 8.06], [4.159, 0.345, 7.003], [9.504, 10.251, 12.929], [4.713, 8.352, 12.32], [9.396, 4.462, 7.301], [4.498, 4.264, 10.642], [4.649, 1.013, 11.063], [6.806, 7.455, 6.694], [1.114, 6.364, 7.589], [6.284, 1.548, 9.074], [2.072, 2.208, 9.177], [2.573, 7.153, 5.559], [4.028, 4.717, 9.181], [5.128, 5.672, 8.528], [0.13, 3.722, 10.352], [10.208, 7.825, 9.731], [6.64, 1.864, 7.509], [7.368, 5.939, 6.439], [10.048, 6.269, 10.102], [9.959, 1.28, 12.492], [8.494, 4.894, 11.632], [9.06, 8.801, 12.368], [9.496, 8.738, 6.766], [3.752, 9.564, 6.111], [1.523, 3.654, 7.067], [1.532, 2.724, 14.499], [0.543, 2.246, 9.81], [0.501, 5.34, 12.444], [0.493, 5.216, 5.371], [2.276, 8.434, 16.686], [6.892, 3.44, 7.231], [1.476, 2.292, 16.076], [9.544, 8.254, 8.328], [1.056, 6.641, 5.997], [7.394, 8.524, 12.394], [9.566, 8.805, 10.824], [0.417, 1.224, 11.098], [3.296, 7.754, 7.976], [2.926, 1.389, 6.85], [8.011, 1.134, 7.111], [0.536, 1.753, 13.641], [0.141, 5.659, 14.047], [10.473, 7.84, 5.814], [5.292, 7.533, 6.079], [9.605, 1.288, 7.083], [10.063, 10.273, 6.701], [5.32, 0.365, 9.792], [0.107, 3.94, 6.363], [7.954, 8.522, 6.224], [10.096, 2.412, 5.975], [1.195, 8.286, 15.466], [5.936, 2.295, 20.957], [7.13, 9.391, 17.203], [1.916, 3.993, 22.812], [8.636, 0.492, 24.194], [6.914, 2.316, 18.884], [4.634, 7.498, 22.618], [3.389, 0.494, 24.203], [6.05, 2.244, 23.093], [6.019, 7.56, 19.088], [2.128, 9.21, 18.672], [0.48, 3.963, 16.927], [9.886, 3.996, 22.607], [0.074, 2.224, 20.912], [9.885, 0.495, 22.611], [4.685, 2.248, 24.57], [5.788, 0.568, 19.012], [4.635, 0.498, 22.615], [0.802, 5.744, 23.093], [9.1, 5.369, 14.465], [8.666, 7.429, 18.549], [8.38, 0.868, 19.124], [9.884, 7.496, 22.608], [1.915, 7.496, 22.813], [6.622, 2.537, 16.948], [9.933, 2.247, 24.568], [7.493, 9.245, 24.617], [7.492, 5.74, 24.622], [7.075, 9.457, 19.132], [6.05, 9.244, 23.095], [9.299, 3.082, 16.508], [5.616, 4.069, 18.942], [2.242, 2.245, 24.629], [9.776, 7.548, 20.503], [9.979, 0.334, 20.344], [3.315, 5.513, 20.529], [2.243, 9.245, 24.628], [0.596, 9.161, 20.979], [3.387, 7.494, 24.205], [7.164, 0.494, 22.802], [4.635, 4.002, 22.618], [1.915, 0.494, 22.815], [5.746, 9.27, 20.933], [0.802, 2.244, 23.097], [3.353, 0.179, 18.433], [7.072, 5.691, 19.198], [5.826, 5.767, 20.952], [9.934, 9.241, 24.568], [8.639, 7.491, 24.194], [9.817, 4.125, 20.513], [7.492, 2.242, 24.616], [4.311, 0.472, 20.376], [4.51, 7.524, 20.492], [0.801, 9.244, 23.096], [1.987, 5.754, 19.102], [7.165, 3.994, 22.803], [0.539, 4.134, 18.95], [6.94, 5.691, 17.186], [3.289, 7.368, 18.819], [7.162, 7.492, 22.81], [3.387, 3.994, 24.204], [9.934, 5.742, 24.565], [8.638, 3.992, 24.192], [0.62, 5.802, 20.919], [0.46, 10.39, 18.651], [4.684, 5.745, 24.579], [3.238, 9.222, 20.515], [2.242, 5.745, 24.624], [4.526, 3.868, 20.587], [0.606, 7.395, 18.759], [8.206, 3.81, 19.35], [4.686, 9.247, 24.574], [6.048, 5.742, 23.101], [0.919, 4.286, 14.721], [9.512, 7.513, 13.175], [6.3, 4.979, 14.034], [2.807, 10.382, 12.524], [5.212, 7.685, 16.671], [7.568, 4.243, 15.853], [3.648, 5.171, 12.833], [3.413, 2.3, 20.149], [2.478, 4.74, 17.487], [7.72, 6.177, 13.051], [6.557, 2.928, 11.557], [9.274, 0.445, 16.462], [8.597, 9.207, 20.5], [10.097, 5.773, 16.951], [8.581, 5.9, 20.621], [1.399, 9.431, 14.406], [3.854, 2.384, 17.168]]}, "structure_after_r2SCAN": {"cell_angstrom": [10.5, 10.5, 30.0], "elements": "Si Si O O Si O Si O Si Si O O O O O O Si O O Si O O Si O O O O O Si O O O O Si O O Si Si O O Si O Si Si O O Si Si O O O O O O Si O O O O O O O Si O O Si O Si Si O O Si O O O Hf Hf O Hf Hf O Hf Hf O O O O O O Hf O O O O O O O O O Hf Hf O O O Hf Hf O O O Hf O O O O Hf O Hf O O Hf Hf O Hf Hf Hf Hf O O O O O Hf O Hf O O O O O Hf O O O Hf O O O Ba Ba Yb Ba O O Yb Ba Ba O O O O Ba", "tags": "10101111000111100010000110110000000110011110001110101001110001100001000111221222111212212211122122212112111212222121112212112121112222112121112211111111111111111", "positions_angstrom": [[10.027, 4.993, 11.03], [3.743, 7.962, 6.411], [10.438, 8.132, 16.086], [6.683, 7.696, 8.306], [10.206, 6.995, 17.228], [1.345, 7.998, 9.684], [6.034, 8.409, 11.407], [2.692, 5.638, 9.492], [7.82, 4.75, 7.464], [2.595, 2.684, 7.741], [5.491, 1.182, 6.578], [8.696, 2.157, 12.396], [1.367, 6.67, 14.415], [3.109, 2.651, 13.405], [6.225, 9.543, 10.258], [7.615, 5.301, 8.983], [2.109, 6.927, 8.721], [10.08, 1.79, 8.577], [6.342, 6.877, 10.745], [6.416, 6.373, 9.191], [4.412, 10.348, 8.54], [3.906, 3.559, 8.06], [4.159, 0.345, 7.003], [9.477, 10.237, 12.92], [4.668, 8.322, 12.205], [9.396, 4.462, 7.301], [4.517, 4.254, 10.625], [4.691, 0.973, 11.06], [6.806, 7.455, 6.694], [1.114, 6.364, 7.589], [6.284, 1.548, 9.074], [2.072, 2.208, 9.177], [2.573, 7.153, 5.559], [4.028, 4.717, 9.181], [5.128, 5.672, 8.528], [0.146, 3.705, 10.27], [10.206, 7.821, 9.722], [6.64, 1.864, 7.509], [7.368, 5.939, 6.439], [10.046, 6.253, 10.009], [9.954, 1.246, 12.439], [8.525, 4.853, 11.553], [9.039, 8.786, 12.366], [9.496, 8.738, 6.766], [3.752, 9.564, 6.111], [1.523, 3.654, 7.067], [1.744, 2.595, 14.204], [0.547, 2.226, 9.788], [0.588, 5.328, 12.262], [0.493, 5.216, 5.371], [2.514, 8.238, 16.4], [6.892, 3.44, 7.231], [1.836, 2.148, 15.762], [9.544, 8.254, 8.328], [1.056, 6.641, 5.997], [7.372, 8.521, 12.4], [9.545, 8.778, 10.82], [0.379, 1.173, 11.031], [3.296, 7.754, 7.976], [2.926, 1.389, 6.85], [8.011, 1.134, 7.111], [0.604, 1.656, 13.52], [0.308, 5.523, 13.891], [10.473, 7.84, 5.814], [5.292, 7.533, 6.079], [9.605, 1.288, 7.083], [10.063, 10.273, 6.701], [5.359, 0.348, 9.777], [0.107, 3.94, 6.363], [7.954, 8.522, 6.224], [10.096, 2.412, 5.975], [1.4, 8.157, 15.219], [6.242, 2.02, 20.591], [7.375, 9.077, 16.863], [2.207, 3.707, 22.432], [8.926, 0.206, 23.814], [7.208, 2.02, 18.564], [4.925, 7.212, 22.239], [3.68, 0.208, 23.824], [6.341, 1.958, 22.714], [6.31, 7.253, 18.751], [2.379, 8.948, 18.438], [0.793, 3.737, 16.641], [10.177, 3.711, 22.228], [0.362, 1.942, 20.54], [10.176, 0.209, 22.232], [4.976, 1.962, 24.19], [6.08, 0.283, 18.65], [4.926, 0.212, 22.236], [1.093, 5.458, 22.714], [9.268, 5.208, 14.26], [8.944, 7.144, 18.227], [8.656, 0.57, 18.775], [10.175, 7.21, 22.229], [2.206, 7.21, 22.434], [6.948, 2.218, 16.617], [10.224, 1.961, 24.188], [7.784, 8.959, 24.238], [7.783, 5.454, 24.243], [7.37, 9.167, 18.784], [6.341, 8.958, 22.716], [9.629, 2.865, 16.176], [5.928, 3.773, 18.587], [2.533, 1.959, 24.249], [10.066, 7.268, 20.157], [10.257, 0.058, 19.974], [3.638, 5.234, 20.161], [2.534, 8.959, 24.248], [0.914, 8.883, 20.574], [3.678, 7.209, 23.826], [7.455, 0.208, 22.422], [4.926, 3.716, 22.238], [2.206, 0.209, 22.436], [6.059, 8.991, 20.559], [1.093, 1.958, 22.718], [3.616, -0.109, 18.159], [7.376, 5.384, 18.882], [6.135, 5.467, 20.598], [10.225, 8.955, 24.188], [8.93, 7.205, 23.815], [10.115, 3.843, 20.165], [7.782, 1.956, 24.237], [4.622, 0.18, 20.025], [4.81, 7.243, 20.134], [1.092, 8.958, 22.717], [2.283, 5.512, 18.78], [7.456, 3.709, 22.424], [0.84, 3.893, 18.622], [7.262, 5.401, 16.884], [3.563, 7.12, 18.494], [7.452, 7.206, 22.43], [3.678, 3.708, 23.825], [10.224, 5.456, 24.185], [8.929, 3.706, 23.813], [0.926, 5.53, 20.566], [0.728, 10.144, 18.296], [4.975, 5.459, 24.2], [3.556, 8.934, 20.214], [2.532, 5.459, 24.245], [4.83, 3.593, 20.223], [0.89, 7.142, 18.435], [8.502, 3.5, 19.03], [4.977, 8.961, 24.194], [6.338, 5.456, 22.721], [1.17, 4.165, 14.448], [9.513, 7.507, 13.162], [6.44, 4.809, 13.921], [2.738, 10.308, 12.236], [5.501, 7.347, 16.345], [7.844, 3.935, 15.578], [3.504, 5.238, 12.709], [3.743, 2.025, 19.767], [2.792, 4.506, 17.174], [7.795, 6.129, 12.996], [6.436, 2.904, 11.757], [9.514, 0.217, 16.1], [8.905, 8.919, 20.138], [10.468, 5.562, 16.597], [8.896, 5.61, 20.264], [1.517, 9.328, 14.178], [4.159, 2.082, 16.928]]}, "run_times": ["melt and quench of 2 cells with the learned potential PET-MAD, 64 runs (161 atoms): 2,278 to 5,481 s each on 4 vCPUs (AMD EPYC, Intel Xeon).", "r²SCAN relaxation in VASP, 127 runs (161 atoms): 1,347 to 9,140 s each on 16 vCPUs (AMD EPYC, Intel Xeon).", "HSE06 single point in VASP, 4 runs (161 atoms): 1,898 to 2,344 s each on 16 vCPUs (AMD EPYC)."]}